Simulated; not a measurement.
{"formula": "PdAgZn4", "space_group": "C2/m", "property": "orbital make-up of the electronic states", "method": {"name": "r²SCAN, with Löwdin's projections of the states", "program": "our DFT code", "known_error": "In our tests on 61 crystals, our DFT code and VASP agreed within 0.05 eV on a centre and 1 point on a share nine times in ten, but another choice of orbitals often changes a share by 10 to 60% of itself, and typically moves a centre by 0.1 eV, or by 0.3 for an early metal's d and 0.7 for a metal's p."}, "notes": ["Our DFT code projects the states on free atoms' orbitals, made orthogonal by Löwdin's method, and our own script averages over energy, so counts and shares are approximate.", "A shell's centre is the mean energy of the middle 80% of its filled states, over all its element's atoms, and its marks are the means around their 10% and 90% points. Its count includes its share of the bonds, so a formally empty shell has one too.", "In our tests against measurement (in arXiv:1505.05245 and arXiv:2007.11150), r²SCAN put the d states of Zn and Cd 1.6 to 3.2 eV too high.", "Energies are from the Fermi level, and states are counted down to −12 eV, or −17 for Zn 3d. A shell may have gaps between its marks, so its centre is a mean and needn't be a level. Weight in a distant band can pull a mark far out, and the centre too.", "Densities of states are of both spins, and are converged to about 5%, except beside narrow peaks and in dips. Those at the Fermi level are averaged over about 0.1 eV, so beside a steep edge they take in its tail."], "caution": "Some of these results are doubtful; see the notes after them.", "structure": {"cell": {"a": 9.364, "b": 3.231, "c": 6.069, "beta": 108.97}, "sites": [["Pd", "2a", 0, 0, 0], ["Ag", "2c", 0, 0, 0.5], ["Zn", "4i", 0.3288, 0, 0.6754], ["Zn", "4i", 0.3331, 0, 0.156]], "relaxed_in": "r²SCAN", "starting_structure": "a calculated one from the Alexandria database"}, "values": {"filled_shells": {"Pd 4d": {"electrons_per_atom": 9.6, "centre_eV": -3.31, "lower_mark_eV": -5.4, "upper_mark_eV": -2.0}, "Ag 4d": {"electrons_per_atom": 9.9, "centre_eV": -5.49, "lower_mark_eV": -7.0, "upper_mark_eV": -4.3}, "Zn 3d": {"electrons_per_atom": 10.0, "centre_eV": -7.76, "lower_mark_eV": -8.3, "upper_mark_eV": -7.1}}, "states_at_the_fermi_level_per_eV_per_atom": 0.24, "mean_states_per_eV_per_atom_in_ranges_from_the_fermi_level": {"−1.5 to 0 eV": 0.32, "−0.3 to 0 eV": 0.25, "0 to 0.3 eV": 0.22, "0 to 1.5 eV": 0.22}, "shares_at_the_fermi_level_percent": {"Pd 4d": 11, "Ag 4d": 2, "Zn 3d": 2, "the rest": 86}, "states_at_the_fermi_level_per_eV_per_atom_of_its_element": {"Pd 4d": 0.15, "Ag 4d": 0.033, "Zn 3d": 0.005}}, "ground_state": {"method": "r²SCAN", "program": "our DFT code", "energy_above_hull_meV_per_atom": 45, "magnetic_order": "none"}, "notes_on_the_results": {"notes": ["Within 1.5 eV of the Fermi level the density of states, per eV and atom and averaged over about 0.1 eV, is highest (0.40) at −1.40 eV. Within 1.5 eV of the Fermi level it is lowest (0.19) at +0.80 eV.", "The rest of the states lies in shells that aren't named, such as most elements' outer s, or in no orbital, as between the atoms. At the Fermi level it is so large that the named shells are a poor description. Most metals' empty p shells aren't projected on, so their neighbours' counts and shares take in part of that weight.", "The remaining notes are on the crystal's structure and ground state.", "The crystal's relaxation moved far from the starting structure."]}, "run_times": {"this_property": ["Our DFT code, r²SCAN single point with density of states (6 atoms, 864 k-points, 5,808-point k-mesh for the density of states): 35 s on 16 vCPUs (AMD EPYC)."]}}